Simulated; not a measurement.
{"formula": "YZrZn10", "space_group": "Pmmm", "property": "electric field gradients and quadrupole couplings", "method": {"name": "r²SCAN", "program": "dft", "known_error": "In our tests on 74 crystals, 83 quadrupole couplings of various elements lay typically 10% from the measured ones, and within 25% four times in five, though small ones can be far off."}, "notes": ["The gradients are for atoms at rest. Vzz is the tensor's principal value of largest size. A coupling is the size of eQVzz/h, for the isotope's tabulated quadrupole moment Q (Stone, IAEA, INDC(NDS)-0833, 2021). A site's number counts its element's sites in the structure's order."], "caution": "Some of these results are doubtful; see the notes after them.", "structure": {"cell": {"a": 4.099, "b": 5.198, "c": 8.982}, "sites": [["Y", "1a", 0, 0, 0], ["Zr", "1g", 0, 0.5, 0.5], ["Zn", "1d", 0.5, 0, 0.5], ["Zn", "1f", 0.5, 0.5, 0], ["Zn", "2q", 0, 0, 0.3414], ["Zn", "2r", 0, 0.5, 0.175], ["Zn", "4v", 0.5, 0.2528, 0.2554]], "relaxed_in": "r²SCAN", "starting_structure": "a calculated one from the Alexandria database"}, "values": {"sites": {"Y": {"Vzz_1e21_V_per_m2": 2.27, "asymmetry": 0.64}, "Zr": {"Vzz_1e21_V_per_m2": 3.34, "asymmetry": 0.3, "isotope": "91Zr", "quadrupole_coupling_size_MHz": 14.2, "highest_NQR_line_MHz": 4.19}, "Zn1": {"Vzz_1e21_V_per_m2": -0.59, "asymmetry": 0.38, "Vzz_axis": "along b", "isotope": "67Zn", "quadrupole_coupling_size_MHz": 1.73, "highest_NQR_line_MHz": 0.506}, "Zn2": {"Vzz_1e21_V_per_m2": -1.07, "asymmetry": 0.3, "Vzz_axis": "along b", "isotope": "67Zn", "quadrupole_coupling_size_MHz": 3.17, "highest_NQR_line_MHz": 0.934}, "Zn3": {"Vzz_1e21_V_per_m2": 2.07, "asymmetry": 0.83, "Vzz_axis": "along c", "isotope": "67Zn", "quadrupole_coupling_size_MHz": 6.12, "highest_NQR_line_MHz": 1.66}, "Zn4": {"Vzz_1e21_V_per_m2": -2.71, "asymmetry": 0.9, "Vzz_axis": "along a", "isotope": "67Zn", "quadrupole_coupling_size_MHz": 8.0, "highest_NQR_line_MHz": 2.15}, "Zn5": {"Vzz_1e21_V_per_m2": -0.9, "asymmetry": 0.01, "Vzz_axis": "at 89° to its shortest bond (to Zn)", "isotope": "67Zn", "quadrupole_coupling_size_MHz": 2.64, "highest_NQR_line_MHz": 0.792}}}, "ground_state": {"method": "r²SCAN", "program": "dft", "energy_above_hull_meV_per_atom": 41, "magnetic_order": "none"}, "notes_on_the_results": {"notes": ["At Zn2, a coarser mesh of k-points changes the gradient by 6%.", "At Zn5, a coarser mesh of k-points changes the gradient by 6%.", "At Y and Zr, a coarser mesh of k-points may change the gradient by up to a quarter, or by 0.04 × 10²¹ V/m² where it is small.", "Where the asymmetry is near 1, Vzz's sign and axis say little."]}, "run_times": {"this_property": ["r²SCAN single point with electric field gradients (12 atoms, 990 k-points): 17 s on 16 vCPUs (AMD EPYC).", "r²SCAN single point with electric field gradients (12 atoms, 448 k-points): 36 s on 4 vCPUs (AMD EPYC).", "Together these used 6.9 vCPU-minutes."]}}